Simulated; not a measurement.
{"formula": "CoNi2ZnN", "space_group": "P4/mmm", "property": "relaxed structure and formation energy", "method": {"name": "r²SCAN", "program": "dft", "known_error": "On magnetic metals in our tests, it missed measured formation enthalpies by 0.08 eV per atom and volumes by 2% on average. Its competing phases and elements may have used any of our builds. Put on one zero, their energies agreed within 0.13 meV per atom in nine of ten, but about one magnetic run in fifty ended in another state."}, "notes": ["A learned potential took the relaxation's first steps, and DFT finished it. No distortion of lower symmetry was looked for, except any that an order of spins or orbitals brings, so the crystal may be unstable against one.", "The hull is built from a list of measured and predicted phases of these elements, in the same method. Most of those were relaxed by a learned potential and then loosely by DFT, which in a few left the potential's cell as it was.", "In our tests the cohesive energies of 22 transition metals missed by 0.4 eV per atom on average, and a compound carries its elements' errors in proportion.", "The states at the Fermi level are averaged over about 0.1 eV.", "Our list of phases has no other structure of this formula, so none was compared.", "r²SCAN can give a metal moments that are too large, or that the real one lacks, and can choose the wrong order."], "structure": {"cell": {"a": 3.753, "c": 3.681}, "sites": [["Co", "1a", 0, 0, 0], ["Ni", "2e", 0, 0.5, 0.5], ["Zn", "1c", 0.5, 0.5, 0], ["N", "1b", 0, 0, 0.5]], "relaxed_in": "r²SCAN", "before_relaxation": {"source": "a calculated one from the Alexandria database", "space_group": "P4/mmm", "cell": {"a": 3.785, "c": 3.705}, "sites": [["Co", "1a", 0, 0, 0], ["Ni", "2e", 0, 0.5, 0.5], ["Zn", "1c", 0.5, 0.5, 0], ["N", "1b", 0, 0, 0.5]]}}, "values": {"formation_energy_eV_per_atom": -0.139, "energy_above_hull_meV_per_atom": 0, "cohesive_energy_eV_per_atom": 4.2, "band_gap_eV": 0.0, "states_at_fermi_level_per_eV_per_atom": 0.35, "unenhanced_sommerfeld_coefficient_mJ_per_K2_per_mol_of_atoms": 0.83, "density_g_per_cm3": 8.19, "volume_Å3_per_atom": 10.37, "magnetic_order": "ferromagnetic", "kind_of_order_is_decided_in_this_method": true, "net_moment_μB_per_formula_unit": 1.76, "dimensions_of_bonding": 3, "is_polar": false, "nearest_neighbours_Å": {"Co–N": 1.84, "Ni–N": 1.88, "Ni–Zn": 2.63}, "neighbours": {"Co": "2 N at 1.84 Å (180° apart), 8 Ni at 2.63 Å and 4 Zn at 2.65 Å", "Ni": "2 N at 1.88 Å (180° apart), 4 Co at 2.63 Å, 4 Zn at 2.63 Å and 4 Ni at 2.65 Å", "Zn": "8 Ni at 2.63 Å and 4 Co at 2.65 Å [cuboctahedron]", "N": "2 Co at 1.84 Å and 4 Ni at 1.88 Å [NCo₂Ni₄ octahedron]"}, "shortest_distances_of_other_pairs_Å": {"Co–Co": 3.68, "Zn–Zn": 3.68}, "lowest_mixture_of_other_formulas": [{"formula": "Ni3ZnN", "space_group": "Pm-3m", "share_of_atoms": 0.5, "formation_energy_eV_per_atom": -0.171, "structure_is_from": "the Materials Project"}, {"formula": "NiZn", "space_group": "P4/mmm", "share_of_atoms": 0.2, "formation_energy_eV_per_atom": -0.254, "structure_is_from": "the Materials Project"}, {"formula": "Co", "share_of_atoms": 0.2}, {"formula": "N2", "space_group": "Pa-3", "share_of_atoms": 0.1, "formation_energy_eV_per_atom": -0.016, "structure_is_from": "the Materials Project"}], "energy_above_that_mixture_meV_per_atom": -1}, "notes_on_the_results": {"notes": ["The formation energy is relative to ferromagnetic fcc Co (lower in r²SCAN than its usual form), ferromagnetic fcc Ni, hcp Zn and N₂ molecules."]}, "run_times": {"relaxation_and_ground_state": ["The learned potential PET-OMat, first guess at the structure, which DFT may not use (5 atoms): 7 s on 4 vCPUs (Intel Xeon).", "r²SCAN single point, 10 runs: from 6 s (5 atoms, 864 k-points, light settings) to 20 s (10 atoms, 432 k-points, spin-polarised, light settings) on 4 vCPUs (AMD EPYC), summing to 2.2 min.", "r²SCAN single point, 2 runs (spin-polarised): 11 s (10 atoms, 10×10×10 k-mesh) and 17 s (20 atoms, 256 k-points, light settings) on 16 vCPUs (AMD EPYC).", "r²SCAN relaxation (5 atoms, 686 k-points, spin-polarised, 6 steps): 16 s on 4 vCPUs (AMD EPYC).", "r²SCAN relaxation, 2 runs (10 atoms, 350 k-points, spin-polarised, 6 steps): 15 to 17 s each on 16 vCPUs (AMD EPYC).", "r²SCAN single point (10 atoms, 882 k-points, spin-polarised): 47 s on 4 vCPUs (AMD EPYC).", "r²SCAN single point with band energies (5 atoms, 1,694 k-points, bands at 356 k-points, spin-polarised): 11 s on 16 vCPUs (AMD EPYC).", "Together these used 32 vCPU-minutes."]}}